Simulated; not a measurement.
{"formula": "Zr8FeIr3", "space_group": "C222", "property": "magnetic ground state among collinear orders", "method": {"name": "r²SCAN", "program": "dft", "known_error": "On metals of V to Ni other than oxides and halides in our tests, it told rightly whether a magnet has a net moment or is an antiferromagnet in 82 of 96, made strong magnets' net moments 14% too large on average, and gave moments to 13 of 22 that have no magnetic order. Its competing phases and elements may have used any of our builds. Put on one zero, their energies agreed within 0.13 meV per atom in nine of ten, but about one magnetic run in fifty ended in another state."}, "notes": ["The moments are spins alone, and a site's is that within a sphere whose radius is about 0.4 of its atom's shortest bond.", "A label such as Zr1 counts that element's sites, in the structure's order.", "The values with spin–orbit coupling rest on a further run, with no atom moved and the spins started along c. All the others leave it out.", "r²SCAN puts the magnetic metals Cr, Fe and Co too low in energy beside many of their compounds, so one that has been made can seem unstable, most of all where that element is among its competing phases.", "Plain r²SCAN's moments in the antiferromagnetic metals that we tested were about right where the measured ones are large, but 1 to 2 μB too high where those are about 2 μB or less. Plain r²SCAN also gives moments, small or large, to many metals that have no magnetic order."], "caution": "Some of these results are doubtful; see the notes after them.", "structure": {"cell": {"a": 5.775, "b": 9.138, "c": 9.14}, "sites": [["Zr", "4k", 0.25, 0.25, 0.0738], ["Zr", "4k", 0.25, 0.25, 0.4239], ["Zr", "8l", 0.247, 0.0745, 0.7541], ["Fe", "2a", 0, 0, 0], ["Ir", "2b", 0, 0.5, 0], ["Ir", "2c", 0.5, 0, 0.5], ["Ir", "2d", 0, 0, 0.5]], "relaxed_in": "r²SCAN", "starting_structure": "a calculated one, made by putting other elements into a structure from the Materials Project or the Crystallography Open Database and relaxing it with the learned potential PET-OMat"}, "values": {"magnetic_order": "antiferromagnetic", "kind_of_order_is_decided_in_this_method": true, "net_moment_μB_per_formula_unit": 0.0, "site_moments_μB": {"Zr1": [0.14, -0.14, 0.0], "Zr3": [0.09, -0.09], "Fe": [1.74, -1.74]}, "with_spin_orbit": {"sizes_of_spin_moments_μB": {"Fe": 1.72}}, "without_it_on_the_same_k_points": {"sizes_of_spin_moments_μB": {"Fe": 1.73}}, "list_of_orders": [{"order": "the ground state's order (spins opposed in half of the Fe–Fe pairs at 5.41 Å and all at 9.13 Å)", "energy_meV_per_magnetic_atom": -13.2}, {"order": "spins opposed in all of the Fe–Fe pairs at 5.41 Å and none at 9.13 Å", "energy_meV_per_magnetic_atom": -4.5}, {"order": "spins opposed in half of the Fe–Fe pairs at 5.41 Å and none at 9.13 Å", "energy_meV_per_magnetic_atom": -2.5}, {"order": "parallel spins", "energy_meV_per_magnetic_atom": 0}]}, "ground_state": {"method": "r²SCAN", "program": "dft", "energy_above_hull_meV_per_atom": 52}, "notes_on_the_results": {"notes": ["By their coarse meshes of k-points, the list's energies can be several meV off.", "Spins are opposed in half of the Fe–Fe pairs at 5.40 Å and in all at 5.77 Å. The spins form alternating (111) layers, 4.3 Å apart.", "This is the lowest state found from 11 collinear starts. The list's distances and energies, per Fe, are from rougher runs with fewer k-points, on the structure relaxed from parallel spins. With the two compared states relaxed and with the full k-points, this state lies 18.9 meV per Fe below parallel spins. The list leaves out further states, from +0.3 up.", "In its magnetic order, a distortion shifts atoms by up to 0.02 Å, which is averaged out in the structure that is given."]}}